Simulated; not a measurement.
{"formula": "HfTe2", "space_group": "P-3m1", "property": "sound speeds, the Debye temperature, and rough estimates of the thermal conductivity", "method": {"name": "Christoffel's equation for sound, starting from the crystal as relaxed in rev-vdW-DF2", "program": "VASP 6.6.1", "run_in": "rev-vdW-DF2", "by_quantity": ["Debye temperature, longitudinal speed of sound, transverse speed of sound: rev-vdW-DF2, from the elastic constants"], "in_general": "The elastic constants, from strained cells in the ground state's own method, give the speeds and the Debye temperature. Cahill's model gives the conductivity of a glass, and Slack's formula a rough one for the crystal, with no scattering calculated and the anharmonicity guessed from Poisson's ratio. In our test on 51 measured crystals, with r²SCAN's elastic constants, Slack's was typically off by a factor of 2.6, either way. The ground state's own program gives the stresses. Our own scripts fit the elastic constants to them, and apply the published formulas."}, "values": {"longitudinal_sound_speed_of_a_polycrystal_in_km/s": 2.66, "shear_sound_speed_of_a_polycrystal_in_km/s": 1.63, "Debye_mean_of_the_sound_speeds_in_km/s": 1.76, "highest_sound_speed_in_any_direction_in_km/s": 3.09, "lowest_sound_speed_in_any_direction_in_km/s": 1.35, "acoustic_impedance_of_a_polycrystal_in_MRayl": 21.4, "Debye_temperature_from_the_elastic_constants_in_K": 169, "least_lattice_thermal_conductivity_at_300_K_by_Cahill's_model_in_W/(m_K)": 0.34, "lattice_thermal_conductivity_at_300_K_by_Slack's_formula_in_W/(m_K)": null}, "structure": {"cell": {"a": 3.932, "c": 6.69}, "sites": [["Hf", "1a", 0, 0, 0], ["Te", "2d", "1/3", "2/3", 0.2659]], "relaxed_in": "rev-vdW-DF2", "starting_structure": "a calculated one from the Materials Project"}, "notes_on_the_results": {"notes": ["Sound, from the elastic constants by VASP's rev-vdW-DF2: in a polycrystal 2.66 km/s lengthwise and 1.63 in shear, from a bulk modulus of 28.5 GPa, a shear modulus of 21.4 GPa and a density of 8.04 g/cm³. Its acoustic impedance is 21.4 MRayl.", "The three waves' speeds in km/s are 3.05, 2.01 and 1.35 along a; 2.24, 1.44 and 1.44 along c. Over all directions they range from 1.35 to 3.09.", "Debye temperature: 169 K, from a mean speed of 1.76 km/s, which is over the single crystal's directions and weights the slowest waves most.", "Cahill's model gives 0.34 W/(m K) at 300 K for the conductivity that its lattice would have as a glass, which is roughly the least that it could have.", "In rev-vdW-DF2 it is a metal, whose electrons carry and scatter heat, so Slack's estimate is left out."]}, "run_times": {"this_calculation": ["The learned potential PET-OMat, finite-difference Hessian to precondition DFT's relaxation, 4 runs (3 atoms): 8 to 12 s each on 4 vCPUs (AMD EPYC), summing to 38 s.", "VASP, rev-vdW-DF2 relaxation in a fixed cell for the elastic constants, 4 runs (3 atoms, 3,971 k-points): from 5.8 min (2 steps) to 13 min (3 steps) on 16 vCPUs, summing to 37 min.", "Together these used 9.8 vCPU-hours."]}}